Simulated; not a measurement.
{"formula": "Ag4CdSi2S7", "space_group": "Cc", "property": "second-order optical susceptibility", "method": {"name": "r²SCAN perturbation theory to third order, for the electrons at low frequency with the ions held", "program": "The DFT code, with our own scripts for the figures over directions", "known_error": "In our tests on 17 crystals with gaps over 1.5 eV in r²SCAN, a main entry was typically 15% from the one measured with infrared light and at worst 3 times it, in NaNO₂, and small entries were far rougher."}, "notes": ["The response has local fields but no excitons, and keeps r²SCAN's own gap, which is about 1.7 eV on its k-mesh, though a mesh can miss the band edges.", "d is half of χ⁽²⁾, in Voigt's notation with x along a, y along b and z normal to both. Symmetry, and Kleinman's at low frequency, gives the entries that aren't listed, and all change sign in the inverted crystal.", "A powder's d is Kurtz and Perry's root mean square over orientations, which ignores phase matching. The largest d is a size, without its sign.", "A direction in square brackets is a lattice vector's.", "The remaining notes are on the crystal's structure and ground state.", "r²SCAN puts Cu's and Ag's filled d levels too high, so such a compound's gap is typically 0.6 to 1.1 eV too narrow, and can close."], "values": {"powder_d_pm_per_V": 10.4, "largest_d_with_pump_and_harmonic_polarised_alike_pm_per_V": 19.3, "light_polarised_for_that_d": "along [201]", "d_pm_per_V": {"d33": -15.7, "d11": 15.3, "d31": 7.85, "d12": -7.71, "d32": -0.33, "d13": 0.2}, "refractive_indices_for_light_polarised": {"along b": 2.405, "at θ = 58° from z and φ = 180° from x": 2.424, "at θ = 32° from z and φ = 0° from x": 2.491}, "miller_ratio_pm_per_V": 0.085}, "structure": {"cell": {"a": 17.219, "b": 6.712, "c": 10.566, "beta": 93.35}, "sites": [["Ag", "4a", 0, 0.1034, 0], ["Ag", "4a", 0.0675, 0.2875, 0.3618], ["Ag", "4a", 0.219, 0.3033, 0.077], ["Ag", "4a", 0.2705, 0.1688, 0.46], ["Cd", "4a", 0.426, 0.1659, 0.1719], ["Si", "4a", 0.1362, 0.1856, 0.7157], ["Si", "4a", 0.3457, 0.3276, 0.7883], ["S", "4a", 0.0475, 0.3237, 0.8185], ["S", "4a", 0.1088, 0.1121, 0.1717], ["S", "4a", 0.1591, 0.3472, 0.5535], ["S", "4a", 0.2416, 0.1769, 0.8528], ["S", "4a", 0.3173, 0.3661, 0.2633], ["S", "4a", 0.3861, 0.1952, 0.6218], ["S", "4a", 0.4312, 0.2795, 0.9381]], "relaxed_in": "r²SCAN", "starting_structure": "a guess, made by putting other elements into another crystal's structure, and relaxing or resizing it with learned potentials"}, "ground_state": {"method": "r²SCAN", "program": "dft", "energy_above_hull_meV_per_atom": 5, "magnetic_order": "none"}, "notes_on_the_results": {"notes": ["Miller's ratio is the powder's d over the cube of the mean linear susceptibility. The run bounds its own numerical error at 0.02 pm/V in an entry of d."]}, "run_times": {"this_property": ["r²SCAN DFPT Raman tensors and χ⁽²⁾ with their ground state (28 atoms, 48 k-points, 196-point k-mesh for the density and further k-points of its own for the field's response): 26 min on 16 vCPUs (Intel Xeon)."]}}